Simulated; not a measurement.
{"material": "amorphous Zr₀.₈Ba₀.₂O₁.₁N₀.₄₇ on GaN", "family": "amorphous insulators on GaN and silicon carbide", "design": {"channel": "GaN", "host": "Zr", "guest": "Ba", "share": 0.2, "nitrogen": 0.3}, "what": "one periodic stack of amorphous Zr₀.₈Ba₀.₂O₁.₁N₀.₄₇ and GaN(0001), with two interfaces", "formula": "Ba8Ga120Zr33H18N142O50", "method": "Quenched from the melt with the learned potential PET-MAD, and partly relaxed in r²SCAN with the channel's inner planes held. The barriers use this stack's line-up, HSE06 edges for the channel, and dielectric-dependent PBE0 edges for the vibrating glass. The channel is two mirrored halves, whose backs are capped with hydrogen and face each other across a gap.", "check_against_measurements": {"summary": "Barriers for holes were compared with 18 photoemission values from three groups, mostly of simple oxides on GaN. A change of insulator within one group's values was 0.63 eV off, against 1.03 eV for predicting no change, but among the metal oxides alone it was hardly better than predicting no change. Barriers for electrons failed the same check (1.6 eV off, no better than no change), and oxynitrides, the interface's own dipole and the other properties are unchecked.", "properties": {"barrier for holes": {"bar": "missed, with an error in a change of 0.63 eV, where 0.5 was allowed and predicting no change gives 1.03", "least_change_taken_as_resolved": "0.65 eV"}}, "failed": {"barrier for electrons": "an error in a change of 1.63 eV, against a bar of 0.50 and 1.60 for predicting no change"}}, "known_limit": "Against 12 measured cases on GaN and SiC, ten of this method's conduction edges were within about 0.8 eV, as often high as low. MgO's was about 3 eV too low, and that of an oxide of Al and Ti 1.5 eV too high. So a change in the barrier for electrons between insulators was no better than predicting none.", "caveats": ["By our own rule, a cell is partly crystallised if its cations' strongest Bragg peak is over half a perfect crystal's. Glassy ones have 0.15 to 0.4 of it, and some lie between.", "The hybrid's gaps of these glasses can miss those of real films by about 2 eV either way. Silica's is 9.9 eV against a measured 8.9 (Afanas'ev and Stesmans, 2000), and MgO's barriers on GaN are 2.3 eV for holes and 0.1 for electrons, against a measured 1.2 and 2.8 (Supardan and colleagues, 2019)."], "against_photoemission": "This very pair wasn't compared. In the check's ZrO₂ on GaN, the insulator's conduction edge over the channel's valence edge is 0.32 eV below one group's measured value, and the barrier for holes is 0.75 eV above one group's measured value. Nitrogen moves the valence edge, and this design may miss by another amount.", "quench_ps": 13.8, "partly_crystallised": false, "strongest_bragg_peak_of_the_cations": 0.209, "barriers_ev": {"electrons": 0.746, "holes": 0.203}, "r2scan_gap_at_one_k_point_ev": 1.967, "largest_force_left_ev_angstrom": 0.076, "structure_from_learned_potential": {"lattice_angstrom": [[9.567, 5.524, 0.0], [-9.567, 5.524, 0.0], [0.0, 0.0, 47.777]], "sites_fractional": [["Ga", 0.006, 0.5022, 0.5895], ["Ga", 0.1675, 0.8342, 0.5863], ["Ga", 0.9963, 0.0005, 0.5877], ["Ga", 0.1687, 0.3341, 0.5765], ["Ga", 0.3329, 0.6691, 0.5868], ["Ga", 0.3374, 0.1756, 0.5875], ["Ga", 0.5031, 0.5027, 0.5841], ["Ga", 0.6661, 0.8349, 0.5884], ["Ga", 0.4968, 0.0022, 0.5878], ["Ga", 0.6646, 0.333, 0.5908], ["Ga", 0.8359, 0.6707, 0.5878], ["Ga", 0.8299, 0.165, 0.5883], ["N", 0.1671, 0.6676, 0.5735], ["N", 0.3336, 0.0056, 0.5739], ["N", 0.1654, 0.1648, 0.5727], ["N", 0.3349, 0.5032, 0.5721], ["N", 0.5002, 0.8359, 0.5741], ["N", 0.5037, 0.3359, 0.5731], ["N", 0.6699, 0.6719, 0.5738], ["N", 0.8317, 0.0003, 0.5742], ["N", 0.6664, 0.1695, 0.5748], ["N", 0.8344, 0.4994, 0.5755], ["N", 0.0009, 0.8368, 0.5738], ["N", 0.9985, 0.3314, 0.574], ["Ga", 0.1662, 0.6665, 0.5329], ["Ga", 0.3338, 0.0005, 0.5331], ["Ga", 0.1665, 0.1631, 0.5316], ["Ga", 0.336, 0.5032, 0.531], ["Ga", 0.5007, 0.8344, 0.5332], ["Ga", 0.5013, 0.3329, 0.5327], ["Ga", 0.6687, 0.6687, 0.5328], ["Ga", 0.833, 0.9999, 0.5333], ["Ga", 0.6662, 0.1676, 0.5337], ["Ga", 0.8327, 0.4994, 0.5342], ["Ga", 0.9999, 0.8333, 0.533], ["Ga", 0.9963, 0.3332, 0.5321], ["N", 0.0, 0.5, 0.5195], ["N", 0.1667, 0.8333, 0.5195], ["N", 0.0, 0.0, 0.5195], ["N", 0.1667, 0.3333, 0.5195], ["N", 0.3333, 0.6667, 0.5195], ["N", 0.3333, 0.1667, 0.5195], ["N", 0.5, 0.5, 0.5195], ["N", 0.6667, 0.8333, 0.5195], ["N", 0.5, 0.0, 0.5195], ["N", 0.6667, 0.3333, 0.5195], ["N", 0.8333, 0.6667, 0.5195], ["N", 0.8333, 0.1667, 0.5195], ["Ga", 0.0, 0.5, 0.4785], ["Ga", 0.1667, 0.8333, 0.4785], ["Ga", 0.0, 0.0, 0.4785], ["Ga", 0.1667, 0.3333, 0.4785], ["Ga", 0.3333, 0.6667, 0.4785], ["Ga", 0.3333, 0.1667, 0.4785], ["Ga", 0.5, 0.5, 0.4785], ["Ga", 0.6667, 0.8333, 0.4785], ["Ga", 0.5, 0.0, 0.4785], ["Ga", 0.6667, 0.3333, 0.4785], ["Ga", 0.8333, 0.6667, 0.4785], ["Ga", 0.8333, 0.1667, 0.4785], ["N", 0.1667, 0.6667, 0.4651], ["N", 0.3333, 1.0, 0.4651], ["N", 0.1667, 0.1667, 0.4651], ["N", 0.3333, 0.5, 0.4651], ["N", 0.5, 0.8333, 0.4651], ["N", 0.5, 0.3333, 0.4651], ["N", 0.6667, 0.6667, 0.4651], ["N", 0.8333, 1.0, 0.4651], ["N", 0.6667, 0.1667, 0.4651], ["N", 0.8333, 0.5, 0.4651], ["N", 0.0, 0.8333, 0.4651], ["N", 1.0, 0.3333, 0.4651], ["Ga", 0.1667, 0.6667, 0.4242], ["Ga", 0.3333, 1.0, 0.4242], ["Ga", 0.1667, 0.1667, 0.4242], ["Ga", 0.3333, 0.5, 0.4242], ["Ga", 0.5, 0.8333, 0.4242], ["Ga", 0.5, 0.3333, 0.4242], ["Ga", 0.6667, 0.6667, 0.4242], ["Ga", 0.8333, 1.0, 0.4242], ["Ga", 0.6667, 0.1667, 0.4242], ["Ga", 0.8333, 0.5, 0.4242], ["Ga", 0.0, 0.8333, 0.4242], ["Ga", 1.0, 0.3333, 0.4242], ["N", 0.0, 0.5, 0.4108], ["N", 0.1667, 0.8333, 0.4108], ["N", 0.0, 0.0, 0.4108], ["N", 0.1667, 0.3333, 0.4108], ["N", 0.3333, 0.6667, 0.4108], ["N", 0.3333, 0.1667, 0.4108], ["N", 0.5, 0.5, 0.4108], ["N", 0.6667, 0.8333, 0.4108], ["N", 0.5, 0.0, 0.4108], ["N", 0.6667, 0.3333, 0.4108], ["N", 0.8333, 0.6667, 0.4108], ["N", 0.8333, 0.1667, 0.4108], ["Ga", 0.0, 0.5, 0.3698], ["Ga", 0.1667, 0.8333, 0.3698], ["Ga", 0.0, 0.0, 0.3698], ["Ga", 0.1667, 0.3333, 0.3698], ["Ga", 0.3333, 0.6667, 0.3698], ["Ga", 0.3333, 0.1667, 0.3698], ["Ga", 0.5, 0.5, 0.3698], ["Ga", 0.6667, 0.8333, 0.3698], ["Ga", 0.5, 0.0, 0.3698], ["Ga", 0.6667, 0.3333, 0.3698], ["Ga", 0.8333, 0.6667, 0.3698], ["Ga", 0.8333, 0.1667, 0.3698], ["N", 0.1667, 0.6667, 0.3564], ["N", 0.3333, 1.0, 0.3564], ["N", 0.1667, 0.1667, 0.3564], ["N", 0.3333, 0.5, 0.3564], ["N", 0.5, 0.8333, 0.3564], ["N", 0.5, 0.3333, 0.3564], ["N", 0.6667, 0.6667, 0.3564], ["N", 0.8333, 1.0, 0.3564], ["N", 0.6667, 0.1667, 0.3564], ["N", 0.8333, 0.5, 0.3564], ["N", 0.0, 0.8333, 0.3564], ["N", 1.0, 0.3333, 0.3564], ["H", 0.3333, 1.0, 0.3351], ["H", 0.1667, 0.1667, 0.3351], ["H", 0.3333, 0.5, 0.3351], ["H", 0.5, 0.8333, 0.3351], ["H", 0.6667, 0.6667, 0.3351], ["H", 0.6667, 0.1667, 0.3351], ["H", 0.8333, 0.5, 0.3351], ["H", 0.0, 0.8333, 0.3351], ["H", 1.0, 0.3333, 0.3351], ["Ga", 0.0027, 0.5042, 0.001], ["Ga", 0.1676, 0.835, 0.9997], ["Ga", 0.0052, 0.002, 0.0001], ["Ga", 0.1717, 0.3397, 0.0015], ["Ga", 0.3384, 0.6741, 0.9998], ["Ga", 0.3366, 0.171, 0.001], ["Ga", 0.5035, 0.5062, 0.9989], ["Ga", 0.6693, 0.8358, 0.9989], ["Ga", 0.5051, 0.0036, 0.0003], ["Ga", 0.67, 0.3401, 0.0022], ["Ga", 0.837, 0.6713, 0.9976], ["Ga", 0.8401, 0.1709, 0.0035], ["N", 0.1711, 0.6714, 0.0138], ["N", 0.3366, 0.0036, 0.0131], ["N", 0.1702, 0.1699, 0.014], ["N", 0.3395, 0.5078, 0.0131], ["N", 0.5051, 0.8382, 0.0136], ["N", 0.5013, 0.3386, 0.0133], ["N", 0.6697, 0.6698, 0.0127], ["N", 0.8368, 0.0006, 0.0136], ["N", 0.6707, 0.172, 0.014], ["N", 0.8362, 0.5061, 0.0134], ["N", 0.0022, 0.835, 0.0135], ["N", 0.0051, 0.339, 0.0145], ["Ga", 0.1678, 0.6677, 0.0544], ["Ga", 0.3334, 1.0, 0.0542], ["Ga", 0.1668, 0.1665, 0.0546], ["Ga", 0.335, 0.5017, 0.0542], ["Ga", 0.5009, 0.8337, 0.0542], ["Ga", 0.4997, 0.3343, 0.0545], ["Ga", 0.6675, 0.6671, 0.0536], ["Ga", 0.8335, 0.9988, 0.0545], ["Ga", 0.6666, 0.1669, 0.0548], ["Ga", 0.8342, 0.5019, 0.0543], ["Ga", 0.0, 0.8331, 0.054], ["Ga", 0.0012, 0.3347, 0.0551], ["N", 0.0, 0.5, 0.0678], ["N", 0.1667, 0.8333, 0.0678], ["N", 0.0, 0.0, 0.0678], ["N", 0.1667, 0.3333, 0.0678], ["N", 0.3333, 0.6667, 0.0678], ["N", 0.3333, 0.1667, 0.0678], ["N", 0.5, 0.5, 0.0678], ["N", 0.6667, 0.8333, 0.0678], ["N", 0.5, 0.0, 0.0678], ["N", 0.6667, 0.3333, 0.0678], ["N", 0.8333, 0.6667, 0.0678], ["N", 0.8333, 0.1667, 0.0678], ["Ga", 0.0, 0.5, 0.1087], ["Ga", 0.1667, 0.8333, 0.1087], ["Ga", 0.0, 0.0, 0.1087], ["Ga", 0.1667, 0.3333, 0.1087], ["Ga", 0.3333, 0.6667, 0.1087], ["Ga", 0.3333, 0.1667, 0.1087], ["Ga", 0.5, 0.5, 0.1087], ["Ga", 0.6667, 0.8333, 0.1087], ["Ga", 0.5, 0.0, 0.1087], ["Ga", 0.6667, 0.3333, 0.1087], ["Ga", 0.8333, 0.6667, 0.1087], ["Ga", 0.8333, 0.1667, 0.1087], ["N", 0.1667, 0.6667, 0.1221], ["N", 0.3333, 1.0, 0.1221], ["N", 0.1667, 0.1667, 0.1221], ["N", 0.3333, 0.5, 0.1221], ["N", 0.5, 0.8333, 0.1221], ["N", 0.5, 0.3333, 0.1221], ["N", 0.6667, 0.6667, 0.1221], ["N", 0.8333, 1.0, 0.1221], ["N", 0.6667, 0.1667, 0.1221], ["N", 0.8333, 0.5, 0.1221], ["N", 0.0, 0.8333, 0.1221], ["N", 1.0, 0.3333, 0.1221], ["Ga", 0.1667, 0.6667, 0.1631], ["Ga", 0.3333, 1.0, 0.1631], ["Ga", 0.1667, 0.1667, 0.1631], ["Ga", 0.3333, 0.5, 0.1631], ["Ga", 0.5, 0.8333, 0.1631], ["Ga", 0.5, 0.3333, 0.1631], ["Ga", 0.6667, 0.6667, 0.1631], ["Ga", 0.8333, 1.0, 0.1631], ["Ga", 0.6667, 0.1667, 0.1631], ["Ga", 0.8333, 0.5, 0.1631], ["Ga", 0.0, 0.8333, 0.1631], ["Ga", 1.0, 0.3333, 0.1631], ["N", 0.0, 0.5, 0.1765], ["N", 0.1667, 0.8333, 0.1765], ["N", 0.0, 0.0, 0.1765], ["N", 0.1667, 0.3333, 0.1765], ["N", 0.3333, 0.6667, 0.1765], ["N", 0.3333, 0.1667, 0.1765], ["N", 0.5, 0.5, 0.1765], ["N", 0.6667, 0.8333, 0.1765], ["N", 0.5, 0.0, 0.1765], ["N", 0.6667, 0.3333, 0.1765], ["N", 0.8333, 0.6667, 0.1765], ["N", 0.8333, 0.1667, 0.1765], ["Ga", 0.0, 0.5, 0.2174], ["Ga", 0.1667, 0.8333, 0.2174], ["Ga", 0.0, 0.0, 0.2174], ["Ga", 0.1667, 0.3333, 0.2174], ["Ga", 0.3333, 0.6667, 0.2174], ["Ga", 0.3333, 0.1667, 0.2174], ["Ga", 0.5, 0.5, 0.2174], ["Ga", 0.6667, 0.8333, 0.2174], ["Ga", 0.5, 0.0, 0.2174], ["Ga", 0.6667, 0.3333, 0.2174], ["Ga", 0.8333, 0.6667, 0.2174], ["Ga", 0.8333, 0.1667, 0.2174], ["N", 0.1667, 0.6667, 0.2308], ["N", 0.3333, 1.0, 0.2308], ["N", 0.1667, 0.1667, 0.2308], ["N", 0.3333, 0.5, 0.2308], ["N", 0.5, 0.8333, 0.2308], ["N", 0.5, 0.3333, 0.2308], ["N", 0.6667, 0.6667, 0.2308], ["N", 0.8333, 1.0, 0.2308], ["N", 0.6667, 0.1667, 0.2308], ["N", 0.8333, 0.5, 0.2308], ["N", 0.0, 0.8333, 0.2308], ["N", 1.0, 0.3333, 0.2308], ["H", 0.3333, 1.0, 0.2522], ["H", 0.1667, 0.1667, 0.2522], ["H", 0.3333, 0.5, 0.2522], ["H", 0.5, 0.8333, 0.2522], ["H", 0.6667, 0.6667, 0.2522], ["H", 0.6667, 0.1667, 0.2522], ["H", 0.8333, 0.5, 0.2522], ["H", 0.0, 0.8333, 0.2522], ["H", 1.0, 0.3333, 0.2522], ["N", 0.0376, 0.9213, 0.7931], ["O", 0.1915, 0.9268, 0.859], ["Ba", 0.6018, 0.8917, 0.7907], ["Zr", 0.4542, 0.4965, 0.7075], ["N", 0.5284, 0.4407, 0.7474], ["Zr", 0.0431, 0.0826, 0.8127], ["Zr", 0.9022, 0.0154, 0.877], ["N", 0.7498, 0.7428, 0.7853], ["N", 0.6518, 0.5035, 0.9083], ["O", 0.9561, 0.3743, 0.8021], ["N", 0.4796, 0.682, 0.7223], ["Zr", 0.4823, 0.6505, 0.6491], ["O", 0.3447, 0.6762, 0.7801], ["O", 0.8253, 0.1486, 0.627], ["O", 0.4956, 0.9752, 0.7377], ["O", 0.0166, 0.5173, 0.9631], ["N", 0.328, 0.2039, 0.6266], ["N", 0.916, 0.5857, 0.6806], ["N", 0.5175, 0.0153, 0.9604], ["Zr", 0.8825, 0.7516, 0.8169], ["O", 0.8042, 0.4321, 0.7437], ["N", 0.8414, 0.6927, 0.958], ["N", 0.6667, 0.8377, 0.9586], ["O", 0.5805, 0.9945, 0.8529], ["O", 0.2303, 0.4111, 0.8676], ["Ba", 0.8544, 0.7947, 0.6747], ["O", 0.3415, 0.3054, 0.9091], ["Zr", 0.3896, 0.9551, 0.8419], ["Zr", 0.0249, 0.3456, 0.8901], ["Zr", 0.8145, 0.5031, 0.8903], ["O", 0.0223, 0.6754, 0.9067], ["O", 0.8376, 0.3356, 0.9082], ["O", 0.8725, 0.6426, 0.8585], ["Ba", 0.0779, 0.3153, 0.6472], ["Zr", 0.2943, 0.5996, 0.7423], ["O", 0.7469, 0.9414, 0.7396], ["O", 0.3151, 0.1375, 0.7431], ["O", 0.3386, 0.6525, 0.6247], ["Zr", 0.7256, 0.5662, 0.7634], ["Zr", 0.8541, 0.5089, 0.6421], ["O", 0.2856, 0.745, 0.8507], ["N", 0.6886, 0.0342, 0.9136], ["Zr", 0.1689, 0.192, 0.9397], ["Zr", 0.895, 0.8994, 0.7576], ["O", 0.6568, 0.8357, 0.6279], ["Zr", 0.667, 0.1561, 0.8781], ["Ba", 0.2139, 0.7162, 0.6655], ["O", 0.418, 0.9792, 0.803], ["N", 0.1539, 0.9828, 0.6826], ["Zr", 0.2667, 0.1246, 0.8771], ["Zr", 0.8446, 0.0118, 0.9399], ["Zr", 0.0997, 0.7146, 0.8627], ["Zr", 0.8794, 0.4588, 0.8256], ["Zr", 0.6969, 0.1899, 0.9426], ["Zr", 0.3348, 0.3095, 0.7631], ["Zr", 0.4927, 0.3587, 0.6479], ["Zr", 0.9533, 0.5945, 0.7213], ["Zr", 0.5247, 0.3507, 0.9353], ["O", 0.3257, 0.5016, 0.6739], ["Zr", 0.1625, 0.6456, 0.939], ["N", 0.1715, 0.8386, 0.9595], ["Ba", 0.9478, 0.2544, 0.7525], ["O", 0.4999, 0.0048, 0.6266], ["O", 0.1907, 0.3386, 0.9638], ["O", 0.5202, 0.8247, 0.6727], ["O", 0.5108, 0.6873, 0.9092], ["N", 0.0146, 0.1657, 0.9099], ["O", 0.5211, 0.5055, 0.959], ["O", 0.0099, 0.0128, 0.6267], ["N", 0.0166, 0.4905, 0.6284], ["O", 0.6616, 0.3364, 0.9626], ["O", 0.8753, 0.9096, 0.8394], ["Ba", 0.5801, 0.228, 0.719], ["O", 0.197, 0.0231, 0.9135], ["O", 0.5938, 0.5682, 0.6742], ["O", 0.0381, 0.6731, 0.8203], ["O", 0.8496, 0.6753, 0.6263], ["O", 0.8431, 0.1703, 0.9643], ["O", 0.861, 0.1708, 0.8652], ["O", 0.3411, 0.8479, 0.9149], ["O", 0.7717, 0.5251, 0.8026], ["O", 0.4963, 0.5097, 0.6224], ["O", 0.3465, 0.1788, 0.9601], ["O", 0.5397, 0.1867, 0.9146], ["Zr", 0.514, 0.8481, 0.9329], ["O", 0.2161, 0.2672, 0.7986], ["Zr", 0.5876, 0.9027, 0.7145], ["Zr", 0.344, 0.4961, 0.9006], ["N", 0.1576, 0.6524, 0.7269], ["O", 0.345, 0.697, 0.9607], ["O", 0.1795, 0.8496, 0.6247], ["O", 0.0147, 0.4934, 0.8621], ["N", 0.0179, 0.0121, 0.9599], ["Zr", 0.6817, 0.6795, 0.9334], ["Ba", 0.2405, 0.8798, 0.765], ["Ba", 0.2155, 0.5136, 0.8203], ["O", 0.4059, 0.2885, 0.6891], ["O", 0.0309, 0.0725, 0.7305], ["O", 0.4423, 0.1457, 0.8617], ["N", 0.8493, 0.8615, 0.91], ["N", 0.8857, 0.7254, 0.7371], ["N", 0.6525, 0.343, 0.6314], ["Zr", 0.2055, 0.1358, 0.7091], ["O", 0.8978, 0.0703, 0.7876], ["Zr", 0.6498, 0.009, 0.6477], ["O", 0.1049, 0.1202, 0.8569], ["Zr", 0.0017, 0.8329, 0.9352], ["Zr", 0.1794, 0.0139, 0.6409], ["Zr", 0.3408, 0.9965, 0.9401], ["N", 0.1784, 0.4956, 0.9152], ["N", 0.2538, 0.3843, 0.7348], ["O", 0.7341, 0.3482, 0.8585], ["O", 0.6881, 0.0842, 0.6879]]}, "structure_after_r2scan": {"lattice_angstrom": [[9.567, 5.524, 0.0], [-9.567, 5.524, 0.0], [0.0, 0.0, 47.777]], "sites_fractional": [["Ga", 0.0033, 0.4995, 0.5898], ["Ga", 0.1654, 0.8311, 0.5864], ["Ga", 0.9937, 0.9978, 0.5879], ["Ga", 0.1673, 0.3322, 0.5772], ["Ga", 0.3303, 0.6666, 0.587], ["Ga", 0.3342, 0.1717, 0.5876], ["Ga", 0.5004, 0.4999, 0.5845], ["Ga", 0.6633, 0.8314, 0.589], ["Ga", 0.495, 0.9998, 0.5881], ["Ga", 0.661, 0.3299, 0.5906], ["Ga", 0.8339, 0.6688, 0.5878], ["Ga", 0.8264, 0.1615, 0.5887], ["N", 0.165, 0.6651, 0.5735], ["N", 0.3317, 0.0025, 0.5739], ["N", 0.1627, 0.1624, 0.5728], ["N", 0.3332, 0.5014, 0.5721], ["N", 0.4983, 0.8335, 0.5743], ["N", 0.5003, 0.3333, 0.5731], ["N", 0.6673, 0.6692, 0.5739], ["N", 0.8288, 0.9971, 0.5744], ["N", 0.6642, 0.1669, 0.5748], ["N", 0.8319, 0.4976, 0.5754], ["N", 0.9993, 0.8348, 0.5737], ["N", 0.9962, 0.3283, 0.5742], ["Ga", 0.1661, 0.6664, 0.5331], ["Ga", 0.3337, 0.0003, 0.5333], ["Ga", 0.1663, 0.163, 0.5318], ["Ga", 0.3357, 0.5029, 0.5313], ["Ga", 0.5006, 0.8342, 0.5335], ["Ga", 0.501, 0.3327, 0.5329], ["Ga", 0.6683, 0.6685, 0.5331], ["Ga", 0.8325, 0.9994, 0.5335], ["Ga", 0.6659, 0.1672, 0.5339], ["Ga", 0.8324, 0.4992, 0.5343], ["Ga", 0.9997, 0.8331, 0.5332], ["Ga", 0.9962, 0.3328, 0.5325], ["N", 0.0, 0.5, 0.5195], ["N", 0.1667, 0.8333, 0.5195], ["N", 0.0, 0.0, 0.5195], ["N", 0.1667, 0.3333, 0.5195], ["N", 0.3333, 0.6667, 0.5195], ["N", 0.3333, 0.1667, 0.5195], ["N", 0.5, 0.5, 0.5195], ["N", 0.6667, 0.8333, 0.5195], ["N", 0.5, 0.0, 0.5195], ["N", 0.6667, 0.3333, 0.5195], ["N", 0.8333, 0.6667, 0.5195], ["N", 0.8333, 0.1667, 0.5195], ["Ga", 0.0, 0.5, 0.4785], ["Ga", 0.1667, 0.8333, 0.4785], ["Ga", 0.0, 0.0, 0.4785], ["Ga", 0.1667, 0.3333, 0.4785], ["Ga", 0.3333, 0.6667, 0.4785], ["Ga", 0.3333, 0.1667, 0.4785], ["Ga", 0.5, 0.5, 0.4785], ["Ga", 0.6667, 0.8333, 0.4785], ["Ga", 0.5, 0.0, 0.4785], ["Ga", 0.6667, 0.3333, 0.4785], ["Ga", 0.8333, 0.6667, 0.4785], ["Ga", 0.8333, 0.1667, 0.4785], ["N", 0.1667, 0.6667, 0.4651], ["N", 0.3333, 1.0, 0.4651], ["N", 0.1667, 0.1667, 0.4651], ["N", 0.3333, 0.5, 0.4651], ["N", 0.5, 0.8333, 0.4651], ["N", 0.5, 0.3333, 0.4651], ["N", 0.6667, 0.6667, 0.4651], ["N", 0.8333, 1.0, 0.4651], ["N", 0.6667, 0.1667, 0.4651], ["N", 0.8333, 0.5, 0.4651], ["N", 0.0, 0.8333, 0.4651], ["N", 1.0, 0.3333, 0.4651], ["Ga", 0.1667, 0.6667, 0.4242], ["Ga", 0.3333, 1.0, 0.4242], ["Ga", 0.1667, 0.1667, 0.4242], ["Ga", 0.3333, 0.5, 0.4242], ["Ga", 0.5, 0.8333, 0.4242], ["Ga", 0.5, 0.3333, 0.4242], ["Ga", 0.6667, 0.6667, 0.4242], ["Ga", 0.8333, 1.0, 0.4242], ["Ga", 0.6667, 0.1667, 0.4242], ["Ga", 0.8333, 0.5, 0.4242], ["Ga", 0.0, 0.8333, 0.4242], ["Ga", 1.0, 0.3333, 0.4242], ["N", 0.0, 0.5, 0.4108], ["N", 0.1667, 0.8333, 0.4108], ["N", 0.0, 0.0, 0.4108], ["N", 0.1667, 0.3333, 0.4108], ["N", 0.3333, 0.6667, 0.4108], ["N", 0.3333, 0.1667, 0.4108], ["N", 0.5, 0.5, 0.4108], ["N", 0.6667, 0.8333, 0.4108], ["N", 0.5, 0.0, 0.4108], ["N", 0.6667, 0.3333, 0.4108], ["N", 0.8333, 0.6667, 0.4108], ["N", 0.8333, 0.1667, 0.4108], ["Ga", 0.0, 0.5, 0.3698], ["Ga", 0.1667, 0.8333, 0.3698], ["Ga", 0.0, 0.0, 0.3698], ["Ga", 0.1667, 0.3333, 0.3698], ["Ga", 0.3333, 0.6667, 0.3698], ["Ga", 0.3333, 0.1667, 0.3698], ["Ga", 0.5, 0.5, 0.3698], ["Ga", 0.6667, 0.8333, 0.3698], ["Ga", 0.5, 0.0, 0.3698], ["Ga", 0.6667, 0.3333, 0.3698], ["Ga", 0.8333, 0.6667, 0.3698], ["Ga", 0.8333, 0.1667, 0.3698], ["N", 0.1667, 0.6667, 0.3564], ["N", 0.3333, 1.0, 0.3564], ["N", 0.1667, 0.1667, 0.3564], ["N", 0.3333, 0.5, 0.3564], ["N", 0.5, 0.8333, 0.3564], ["N", 0.5, 0.3333, 0.3564], ["N", 0.6667, 0.6667, 0.3564], ["N", 0.8333, 1.0, 0.3564], ["N", 0.6667, 0.1667, 0.3564], ["N", 0.8333, 0.5, 0.3564], ["N", 0.0, 0.8333, 0.3564], ["N", 1.0, 0.3333, 0.3564], ["H", 0.3333, 1.0, 0.3351], ["H", 0.1667, 0.1667, 0.3351], ["H", 0.3333, 0.5, 0.3351], ["H", 0.5, 0.8333, 0.3351], ["H", 0.6667, 0.6667, 0.3351], ["H", 0.6667, 0.1667, 0.3351], ["H", 0.8333, 0.5, 0.3351], ["H", 0.0, 0.8333, 0.3351], ["H", 1.0, 0.3333, 0.3351], ["Ga", 0.0008, 0.5006, 0.001], ["Ga", 0.1651, 0.8308, 0.9993], ["Ga", 0.0034, 0.9988, 0.9997], ["Ga", 0.1698, 0.3359, 0.0013], ["Ga", 0.3358, 0.67, 0.9997], ["Ga", 0.3343, 0.1672, 0.0007], ["Ga", 0.5016, 0.5017, 0.9988], ["Ga", 0.666, 0.8313, 0.9987], ["Ga", 0.5028, 0.9997, 0.9998], ["Ga", 0.6681, 0.3364, 0.0018], ["Ga", 0.8346, 0.6678, 0.9975], ["Ga", 0.8381, 0.1677, 0.0032], ["N", 0.169, 0.6677, 0.0138], ["N", 0.3345, 0.0001, 0.0129], ["N", 0.1686, 0.1666, 0.0139], ["N", 0.3378, 0.5042, 0.013], ["N", 0.5026, 0.8344, 0.0136], ["N", 0.4997, 0.3349, 0.0133], ["N", 0.6675, 0.6661, 0.0127], ["N", 0.8347, 0.9974, 0.0134], ["N", 0.669, 0.1687, 0.0139], ["N", 0.8343, 0.5027, 0.0133], ["N", 0.0003, 0.8318, 0.0134], ["N", 0.0034, 0.3355, 0.0144], ["Ga", 0.1675, 0.6675, 0.0543], ["Ga", 0.3331, 0.9996, 0.054], ["Ga", 0.1666, 0.1661, 0.0545], ["Ga", 0.3347, 0.5013, 0.054], ["Ga", 0.5006, 0.8334, 0.0541], ["Ga", 0.4995, 0.3339, 0.0543], ["Ga", 0.6672, 0.6668, 0.0536], ["Ga", 0.8333, 0.9984, 0.0543], ["Ga", 0.6663, 0.1666, 0.0546], ["Ga", 0.8339, 0.5015, 0.0542], ["Ga", 0.9998, 0.8327, 0.0539], ["Ga", 0.0009, 0.3343, 0.0549], ["N", 0.0, 0.5, 0.0678], ["N", 0.1667, 0.8333, 0.0678], ["N", 0.0, 0.0, 0.0678], ["N", 0.1667, 0.3333, 0.0678], ["N", 0.3333, 0.6667, 0.0678], ["N", 0.3333, 0.1667, 0.0678], ["N", 0.5, 0.5, 0.0678], ["N", 0.6667, 0.8333, 0.0678], ["N", 0.5, 0.0, 0.0678], ["N", 0.6667, 0.3333, 0.0678], ["N", 0.8333, 0.6667, 0.0678], ["N", 0.8333, 0.1667, 0.0678], ["Ga", 0.0, 0.5, 0.1087], ["Ga", 0.1667, 0.8333, 0.1087], ["Ga", 0.0, 0.0, 0.1087], ["Ga", 0.1667, 0.3333, 0.1087], ["Ga", 0.3333, 0.6667, 0.1087], ["Ga", 0.3333, 0.1667, 0.1087], ["Ga", 0.5, 0.5, 0.1087], ["Ga", 0.6667, 0.8333, 0.1087], ["Ga", 0.5, 0.0, 0.1087], ["Ga", 0.6667, 0.3333, 0.1087], ["Ga", 0.8333, 0.6667, 0.1087], ["Ga", 0.8333, 0.1667, 0.1087], ["N", 0.1667, 0.6667, 0.1221], ["N", 0.3333, 1.0, 0.1221], ["N", 0.1667, 0.1667, 0.1221], ["N", 0.3333, 0.5, 0.1221], ["N", 0.5, 0.8333, 0.1221], ["N", 0.5, 0.3333, 0.1221], ["N", 0.6667, 0.6667, 0.1221], ["N", 0.8333, 1.0, 0.1221], ["N", 0.6667, 0.1667, 0.1221], ["N", 0.8333, 0.5, 0.1221], ["N", 0.0, 0.8333, 0.1221], ["N", 1.0, 0.3333, 0.1221], ["Ga", 0.1667, 0.6667, 0.1631], ["Ga", 0.3333, 1.0, 0.1631], ["Ga", 0.1667, 0.1667, 0.1631], ["Ga", 0.3333, 0.5, 0.1631], ["Ga", 0.5, 0.8333, 0.1631], ["Ga", 0.5, 0.3333, 0.1631], ["Ga", 0.6667, 0.6667, 0.1631], ["Ga", 0.8333, 1.0, 0.1631], ["Ga", 0.6667, 0.1667, 0.1631], ["Ga", 0.8333, 0.5, 0.1631], ["Ga", 0.0, 0.8333, 0.1631], ["Ga", 1.0, 0.3333, 0.1631], ["N", 0.0, 0.5, 0.1765], ["N", 0.1667, 0.8333, 0.1765], ["N", 0.0, 0.0, 0.1765], ["N", 0.1667, 0.3333, 0.1765], ["N", 0.3333, 0.6667, 0.1765], ["N", 0.3333, 0.1667, 0.1765], ["N", 0.5, 0.5, 0.1765], ["N", 0.6667, 0.8333, 0.1765], ["N", 0.5, 0.0, 0.1765], ["N", 0.6667, 0.3333, 0.1765], ["N", 0.8333, 0.6667, 0.1765], ["N", 0.8333, 0.1667, 0.1765], ["Ga", 0.0, 0.5, 0.2174], ["Ga", 0.1667, 0.8333, 0.2174], ["Ga", 0.0, 0.0, 0.2174], ["Ga", 0.1667, 0.3333, 0.2174], ["Ga", 0.3333, 0.6667, 0.2174], ["Ga", 0.3333, 0.1667, 0.2174], ["Ga", 0.5, 0.5, 0.2174], ["Ga", 0.6667, 0.8333, 0.2174], ["Ga", 0.5, 0.0, 0.2174], ["Ga", 0.6667, 0.3333, 0.2174], ["Ga", 0.8333, 0.6667, 0.2174], ["Ga", 0.8333, 0.1667, 0.2174], ["N", 0.1667, 0.6667, 0.2308], ["N", 0.3333, 1.0, 0.2308], ["N", 0.1667, 0.1667, 0.2308], ["N", 0.3333, 0.5, 0.2308], ["N", 0.5, 0.8333, 0.2308], ["N", 0.5, 0.3333, 0.2308], ["N", 0.6667, 0.6667, 0.2308], ["N", 0.8333, 1.0, 0.2308], ["N", 0.6667, 0.1667, 0.2308], ["N", 0.8333, 0.5, 0.2308], ["N", 0.0, 0.8333, 0.2308], ["N", 1.0, 0.3333, 0.2308], ["H", 0.3333, 1.0, 0.2522], ["H", 0.1667, 0.1667, 0.2522], ["H", 0.3333, 0.5, 0.2522], ["H", 0.5, 0.8333, 0.2522], ["H", 0.6667, 0.6667, 0.2522], ["H", 0.6667, 0.1667, 0.2522], ["H", 0.8333, 0.5, 0.2522], ["H", 0.0, 0.8333, 0.2522], ["H", 1.0, 0.3333, 0.2522], ["N", 0.0193, 0.9019, 0.7928], ["O", 0.1811, 0.9108, 0.8589], ["Ba", 0.5839, 0.8665, 0.7921], ["Zr", 0.4392, 0.4789, 0.708], ["N", 0.5098, 0.4206, 0.7471], ["Zr", 0.0257, 0.0638, 0.8129], ["Zr", 0.8883, 0.0001, 0.8772], ["N", 0.7297, 0.7232, 0.7856], ["N", 0.6426, 0.4926, 0.9084], ["O", 0.9395, 0.3574, 0.8014], ["N", 0.4554, 0.6613, 0.7222], ["Zr", 0.4688, 0.6393, 0.6497], ["O", 0.3247, 0.6529, 0.7801], ["O", 0.8155, 0.139, 0.6272], ["O", 0.4637, 0.9494, 0.7358], ["O", 0.0115, 0.5083, 0.9631], ["N", 0.3207, 0.1955, 0.6265], ["N", 0.9001, 0.5737, 0.6806], ["N", 0.5113, 0.0063, 0.96], ["Zr", 0.8665, 0.7336, 0.817], ["O", 0.779, 0.4082, 0.7432], ["N", 0.8352, 0.6835, 0.958], ["N", 0.6588, 0.8276, 0.9585], ["O", 0.571, 0.9781, 0.8528], ["O", 0.2142, 0.3919, 0.8676], ["Ba", 0.8441, 0.7854, 0.6759], ["O", 0.3332, 0.2951, 0.9088], ["Zr", 0.3791, 0.9377, 0.8422], ["Zr", 0.0162, 0.3318, 0.8898], ["Zr", 0.804, 0.4892, 0.8902], ["O", 0.0141, 0.6621, 0.9063], ["O", 0.8273, 0.3223, 0.9081], ["O", 0.8597, 0.627, 0.8583], ["Ba", 0.0693, 0.3096, 0.6476], ["Zr", 0.2712, 0.574, 0.7426], ["O", 0.7203, 0.9209, 0.7416], ["O", 0.2911, 0.1153, 0.7435], ["O", 0.3286, 0.6436, 0.6247], ["Zr", 0.7053, 0.5455, 0.7638], ["Zr", 0.845, 0.5037, 0.6417], ["O", 0.2733, 0.7269, 0.8506], ["N", 0.6814, 0.0228, 0.9137], ["Zr", 0.1621, 0.1837, 0.9392], ["Zr", 0.8739, 0.8802, 0.758], ["O", 0.6481, 0.8264, 0.6283], ["Zr", 0.6555, 0.1408, 0.8779], ["Ba", 0.2016, 0.7064, 0.6672], ["O", 0.4036, 0.9594, 0.8032], ["N", 0.1419, 0.9645, 0.6824], ["Zr", 0.2545, 0.1082, 0.8766], ["Zr", 0.8375, 0.0008, 0.9405], ["Zr", 0.0882, 0.6987, 0.8624], ["Zr", 0.8653, 0.4423, 0.8255], ["Zr", 0.6921, 0.1819, 0.9422], ["Zr", 0.3164, 0.2887, 0.7636], ["Zr", 0.4828, 0.3493, 0.648], ["Zr", 0.9296, 0.5718, 0.7216], ["Zr", 0.5161, 0.3392, 0.9353], ["O", 0.3106, 0.4874, 0.6732], ["Zr", 0.1566, 0.6347, 0.9387], ["N", 0.1645, 0.829, 0.9592], ["Ba", 0.9201, 0.2315, 0.7519], ["O", 0.4957, 1.0, 0.6267], ["O", 0.184, 0.3285, 0.9637], ["O", 0.5029, 0.8125, 0.6725], ["O", 0.5032, 0.6757, 0.9091], ["N", 0.0041, 0.1515, 0.9098], ["O", 0.5161, 0.4954, 0.9593], ["O", 0.0057, 0.0103, 0.6267], ["N", 0.0073, 0.4836, 0.6285], ["O", 0.6558, 0.3269, 0.9625], ["O", 0.8597, 0.8916, 0.8394], ["Ba", 0.5551, 0.2051, 0.7195], ["O", 0.1901, 0.0133, 0.9134], ["O", 0.5789, 0.5549, 0.6749], ["O", 0.0237, 0.6569, 0.8201], ["O", 0.844, 0.6721, 0.6262], ["O", 0.8371, 0.162, 0.9641], ["O", 0.8502, 0.1577, 0.8652], ["O", 0.3334, 0.8368, 0.9149], ["O", 0.7551, 0.5067, 0.8027], ["O", 0.4873, 0.5011, 0.6226], ["O", 0.3395, 0.1696, 0.9602], ["O", 0.5317, 0.176, 0.9149], ["Zr", 0.5073, 0.8376, 0.9325], ["O", 0.2013, 0.248, 0.7994], ["Zr", 0.5657, 0.8817, 0.715], ["Zr", 0.3358, 0.4845, 0.8996], ["N", 0.1317, 0.6238, 0.7274], ["O", 0.3375, 0.6874, 0.9608], ["O", 0.1733, 0.8422, 0.6248], ["O", 0.0013, 0.4772, 0.8616], ["N", 0.0124, 0.0031, 0.9596], ["Zr", 0.674, 0.6682, 0.9333], ["Ba", 0.2183, 0.8509, 0.7665], ["Ba", 0.1981, 0.4903, 0.8203], ["O", 0.3858, 0.2726, 0.6889], ["O", 0.0015, 0.046, 0.7277], ["O", 0.4321, 0.127, 0.8621], ["N", 0.8406, 0.849, 0.9104], ["N", 0.8636, 0.7044, 0.7374], ["N", 0.6439, 0.3391, 0.6308], ["Zr", 0.185, 0.1165, 0.7094], ["O", 0.882, 0.0523, 0.7873], ["Zr", 0.6414, 0.9977, 0.6483], ["O", 0.0898, 0.1007, 0.8569], ["Zr", 0.9946, 0.8221, 0.9352], ["Zr", 0.1717, 0.0047, 0.6412], ["Zr", 0.3354, 0.9868, 0.9399], ["N", 0.1711, 0.4834, 0.9149], ["N", 0.2335, 0.3596, 0.7348], ["O", 0.7212, 0.3335, 0.8585], ["O", 0.6781, 0.067, 0.6889]]}, "definitions": "The barrier for holes is the channel's valence edge less the insulator's, and that for electrons is the insulator's conduction edge less the channel's. By our own rule, the glass's valence edge passes over one filled level for every 20 anions, which in oxides usually puts it 0.2 to 0.7 eV under the highest, and with nitrogen can put it further. Its conduction edge passes over up to as many empty levels that are spread over fewer than ten atoms.", "run_times": ["r²SCAN and HSE06 on the channel's crystal (4 atoms): 11 s on 16 vCPUs (Intel Xeon).", "melt, quench and vibrations of the glass with PET-MAD, 6 runs (100 atoms): 878 to 2,036 s each on 4 vCPUs (AMD EPYC, Intel Xeon).", "r²SCAN relaxation of the glass in the DFT code, 6 runs (100 atoms): 251 to 513 s each on 16 vCPUs (AMD EPYC, Intel Xeon).", "levels of the glass in the DFT code, once with HSE06 and twice with dielectric-dependent PBE0, 6 runs (100 atoms): 338 to 525 s each on 16 vCPUs (AMD EPYC, Intel Xeon).", "melt and quench of the insulator on the channel with PET-MAD, 10 runs (281 atoms): 863 to 5,090 s each on 16 vCPUs (AMD EPYC, Intel Xeon).", "r²SCAN relaxation of the stack in the DFT code, 10 runs (371 atoms): 368 to 1,240 s each on 16 vCPUs (AMD EPYC, Intel Xeon)."]}